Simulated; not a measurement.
{"formula": "MnWO4", "space_group": "P2/c", "property": "relaxed structure and ground state", "method": {"name": "BEEF-vdW", "program": "VASP 6.6.1", "in_general": "The crystal is relaxed with density functional theory in VASP, a plane-wave PAW code, using BEEF-vdW, a nonlocal van der Waals functional that was trained on molecules, solids and surfaces, with spin. DFT starts from a learned potential's guess (PET-MAD or PET-OMat) where that lies near the starting structure, and from the starting structure too where the guess goes far. A few collinear magnetic orders are tried wherever a moment survives, and the relaxation keeps the starting symmetry unless such an order lowers it. All this is at 0 K, for perfectly ordered crystals, without zero-point energy, spin–orbit coupling or a Hubbard U. VASP gives the energies, forces and stresses, and our own optimiser moves the atoms and the cell, with the stress corrected for the finite cutoff."}, "structure": {"cell": {"a": 4.842, "b": 5.871, "c": 5.038, "beta": 90.94}, "sites": [["Mn", "2e", 0, 0.1819, 0.25], ["W", "2f", 0.5, 0.679, 0.25], ["O", "4g", 0.2481, 0.1294, 0.6029], ["O", "4g", 0.2884, 0.3949, 0.0585]], "relaxed_in": "BEEF-vdW", "starting_structure": "a measured one from the Crystallography Open Database", "before_relaxation": {"space_group": "P2/c", "cell": {"a": 4.828, "b": 5.761, "c": 4.997, "beta": 91.14}, "sites": [["Mn", "2e", 0, 0.1849, 0.25], ["W", "2f", 0.5, 0.68, 0.25], ["O", "4g", 0.25, 0.125, 0.608], ["O", "4g", 0.289, 0.398, 0.059]]}}, "values": {"volume_Å3_per_atom": 11.93, "density_g_per_cm3": 7.02, "formation_energy_eV_per_atom": -2.044, "band_gap_eV": 1.71, "least_direct_gap_eV": 1.8, "magnetic_order": "antiferromagnetic", "net_spin_moment_μB_per_formula_unit": 0.0, "largest_atomic_spin_moment_μB": 4.08}, "measured": ["Measured at an unlisted temperature: a = 4.828 Å, b = 5.761 Å, c = 4.997 Å and β = 91.14° (Zeitschrift für Kristallographie 207, 193, 1993; COD 9013908). The relaxed volume is 3.0% larger. In the measured cell, the relaxed fractional coordinates put every atom within 0.04 Å of its measured place."], "notes_on_the_results": {"notes": ["Relaxed MnWO₄: space group P2/c, 12 atoms in the primitive cell, 11.93 Å³ per atom, 7.02 g/cm³", "Neighbours: Mn has 6 O (2 at 2.12, 2 at 2.15 and 2 at 2.32 Å) [MnO₆ octahedron, angles 76 to 108°]. W has 6 O (2 at 1.81, 2 at 1.93 and 2 at 2.17 Å) [WO₆ octahedron, uneven bonds, angles 74 to 103°]. O1 has 1 W at 1.81 Å and 2 Mn at 2.15 and 2.32 Å. O2 has 2 W at 1.93 and 2.17 Å and 1 Mn at 2.12 Å. The shortest W–W distance is 3.28 Å, Mn–Mn 3.30 Å and Mn–W 3.56 Å.", "Formation energy: −2.044 eV per atom, from α-Mn (space group I-43m, taken as ferrimagnetic, unlike the real metal), bcc W (space group Im-3m) and O₂ molecules.", "Magnetism: antiferromagnetic, with no net moment. Spins are opposed in half of the Mn–Mn pairs at 3.30 Å and in half at 4.50 Å. The moments within atomic spheres, whose radii are about 0.4 of each atom's shortest bond and so grow with it, are Mn ±4.08 μB.", "This is the lowest state found from 14 collinear starts. On the structure relaxed from parallel spins, rougher runs with fewer k-points give the states these energies in meV per Mn, by the share of Mn–Mn pairs that are opposed: this order (half at 3.32 Å and half at 4.85 Å), −26; none at 3.32 Å and all at 4.85 Å, −23; half at 3.32 Å and none at 4.85 Å, −22; all at 3.32 Å and all at 4.85 Å, −22; parallel, 0. With each relaxed and with the full k-points, this state lies 24 meV per Mn below parallel spins. The list leaves out further states, from −21 up.", "Band gap (BEEF-vdW): 1.71 eV, indirect. The least direct gap is 1.80 eV. That is in the zone of the magnetic cell, which is 4 times as large as the crystal's primitive cell and folds its bands."]}, "run_times": {"this_calculation": ["VASP, BEEF-vdW single point, 9 runs (12 atoms, spin-polarised): from 44 s (36 k-points, light settings) to 5.5 min (144 k-points) on 16 vCPUs, summing to 17 min.", "VASP, BEEF-vdW single point, 14 runs (spin-polarised): from 2.3 min (24 atoms, 16 k-points, light settings) to 25 min (48 atoms, 36 k-points) on 32 vCPUs, summing to 74 min.", "The learned potential PET-OMat, finite-difference Hessian to precondition DFT's relaxation, 3 runs: from 9 s (12 atoms) to 15 s (48 atoms) on 4 vCPUs (AMD EPYC), summing to 35 s.", "VASP, BEEF-vdW relaxation (12 atoms, 36 k-points, spin-polarised, 5 steps): 5.3 min on 16 vCPUs (AMD EPYC).", "VASP, BEEF-vdW relaxation, 2 runs (spin-polarised): 6.5 min (24 atoms, 18 k-points, 3 steps) and 27 min (48 atoms, 9 k-points, 4 steps) on 32 vCPUs (AMD EPYC).", "VASP, BEEF-vdW single point with band energies (48 atoms, 36 k-points, bands at 71 k-points, spin-polarised): 2.0 h on 32 vCPUs (AMD EPYC).", "Together these used 127 vCPU-hours."]}}